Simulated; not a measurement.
{"step": "acac* + H2O* → Hacac* + OH*", "abbreviations": {"Hacac": "acetylacetone (enol), C5H8O2", "acac": "acetylacetonate, C5H7O2"}, "face": "Rh(211)", "about": "Part of a network of reactions for the thermal atomic layer deposition of Rh on itself. The slab was cut from the crystal at rev-vdW-DF2's lattice (a = 3.811 Å), and is 8.4 Å thick, with its lowest 50% of atoms held. It has (111) terraces three atoms wide, between (100) steps. In rev-vdW-DF2's tests of this slab with Cl, CO and an adatom, a finer k-mesh than the energies' moved an energy of adsorption by up to 0.02 eV (1.3%), a wider cell (where the site was the same) by 0.006 eV (0.4%), and more held layers by 0.03 eV (1.7%), where the percentages are of those energies' mean size. The clean slab has no moment in rev-vdW-DF2, but r²SCAN+rVV10 has a magnetic state that is 2 meV an atom lower, which isn't used.", "method": "Plane-wave PAW DFT in our DFT code. rev-vdW-DF2 made the structures and vibrations, from starts that learned potentials proposed, and r²SCAN+rVV10, optB88-vdW and RPBE are single points on those structures. optB88-vdW is close kin to rev-vdW-DF2, so their agreement shows little, and RPBE has no dispersion, so it binds large fragments too weakly. A star marks what is adsorbed. Each fragment is alone in its cell on a clean face, where a film that grows is crowded and rough. Energies are electronic, with no zero-point energy unless they say so. The slab is Rh72, with its lowest 36 atoms held, in a cell of 1.07 nm² by 25 Å, with a dipole correction. Its k-mesh is 2×2 shifted for structures and 3×3 for energies, which are extrapolated from a Gaussian smearing of 0.2 eV. Each energy had a search for lower electronic states. rev-vdW-DF2's also tested for a magnet, and the other methods have spin only where it found one. Wavenumbers are with the slab held still, so by the reduced mass the stretch of a bond to one of its atoms is too low, by up to about half where that atom is much the lighter. Reactants and products are each at their lowest found, and apart, from runs that aren't among those timed here. Atoms count as bonded within 1.22 times the sum of their covalent radii plus 0.1 Å, and hollows of different stacking aren't told apart.", "search": "The learned potential PET-MAD began 18 scans and 40 guesses with the bonds half made, and refined the lowest, which it also tried at 24 other places. Another learned potential climbed from 32 copies of the lowest tops. DFT tried 3 of the lowest paths, and a lower one may exist. Moves between sites and conformers are taken to be faster than the step. One calculator jumped between all these structures, which is the likely cause of any warning on its trajectory's energy.", "known_errors": ["Against 15 barriers of small molecules on Ru, Rh, Ir and NiAl, derived from measurements (three are those of functionals that match molecular beams, one of them RPBE), the mean absolute error was 0.41 eV (46% of the mean size) in rev-vdW-DF2, 0.50 (55%) in r²SCAN+rVV10, 0.35 (39%) in optB88-vdW and 0.16 (18%) in RPBE. On average rev-vdW-DF2 put the 7 from the gas 0.56 eV (77%) too low, the 5 splittings on the surface 0.29 eV (31%) too low and the 3 recombinations 0.28 eV (22%) too high. In rev-vdW-DF2, 29 differences between them of over 0.2 eV (0.87 on average) were 58% off, and 86% had the right sign. So rev-vdW-DF2 missed our pass mark (0.2 eV and 25%, with differences under 50% off and 85% right in sign). RPBE met it. Trends between faces are barely tested. No measured case had a halogen, a precursor or a large ligand, or was on Mo or a silicide.", "A random 162 steps were searched again on PET-MAD alone, about three times as hard and from another seed. In rev-vdW-DF2 its top was over 0.1 eV lower (about 14% of a typical barrier) in 24, and that much higher in 11. Only 10 of the lower ones were converged saddles that lead to the products, and those were at most 0.5 eV lower.", "As a test of the program alone, VASP made r²SCAN+rVV10 single points on the same structures for 1099 steps of smaller fragments without spin. Its barriers differed from our DFT code's by a mean 0.004 eV (0.6% of their mean size), and by at most 0.03."], "outcome": "The top is a saddle that was converged on DFT's forces, with a negative curvature along its mode. DFT relaxations from its two sides gave the structures before and after it. Those could stop at 0.05 eV/Å, so either may be a shelf and no true minimum.", "top_above_the_reactants_eV": {"rev-vdW-DF2": 0.26, "r²SCAN+rVV10": 0.31, "optB88-vdW": 0.23, "RPBE": 0.22, "range": "0.09 eV, 35% of their mean size (0.08 eV without RPBE)"}, "reaction_energy_eV": {"rev-vdW-DF2": -0.24, "r²SCAN+rVV10": -0.24, "optB88-vdW": -0.21, "RPBE": -0.18, "range": "0.06 eV, 28% of their mean size (0.03 eV without RPBE)", "signs": "agree"}, "rates": {"about": "By transition-state theory, at kT/h over the highest in free energy of the top and the two sides, with no tunnelling, diffusion or count of equivalent paths. Where two fragments meet, a constant is per site, and is to be multiplied by both coverages. The adsorbate's atoms vibrate harmonically on a rigid slab, with imaginary modes and those under 50 cm⁻¹ raised to that, which understates the entropy of what is loosely bound.", "°C": [200, 300, 400], "forward": {"rev-vdW-DF2_zero_point_change_to_the_top_eV": -0.06, "rev-vdW-DF2_prefactor_over_the_top_at_300_°C_per_s": "6.2e+11", "log10_rate_constant_per_s": {"rev-vdW-DF2": [9.8, 10.1, 10.3], "r²SCAN+rVV10": [9.2, 9.6, 9.9], "optB88-vdW": [10.0, 10.3, 10.5], "RPBE": [10.2, 10.4, 10.6], "range": [1.0, 0.8, 0.7], "range_without_RPBE": [0.8, 0.7, 0.6]}}, "backward": {"rev-vdW-DF2_zero_point_change_to_the_top_eV": -0.09, "rev-vdW-DF2_prefactor_over_the_top_at_300_°C_per_s": "2.6e+13", "log10_rate_constant_per_s": {"rev-vdW-DF2": [9.1, 9.9, 10.4], "r²SCAN+rVV10": [8.4, 9.3, 10.0], "optB88-vdW": [9.6, 10.3, 10.8], "RPBE": [10.2, 10.8, 11.2], "range": [1.8, 1.5, 1.2], "range_without_RPBE": [1.2, 1.0, 0.8]}}}, "in_rev-vdW-DF2": {"apart": {"acac*": "O to 1 Rh (×2); C to 1 Rh (×2)", "H2O*": "O to 1 Rh", "Hacac*": "C to 1 Rh (×3); O to 1 Rh", "OH*": "O to 2 Rh"}, "along_the_path": {"before": {"eV_against_the_top_on_the_structures_mesh": -0.06, "parting_O15–H17_Å": 1.05, "forming_O14–H17_Å": 1.48, "bonded": "C to 1 Rh (×2); O to 1 Rh (×2)"}, "top": {"eV_against_the_top_on_the_structures_mesh": 0.0, "parting_O15–H17_Å": 1.29, "forming_O14–H17_Å": 1.15, "bonded": "C to 1 Rh (×2); O to 1 Rh (×2)"}, "after": {"eV_against_the_top_on_the_structures_mesh": -0.16, "parting_O15–H17_Å": 2.13, "forming_O14–H17_Å": 0.99, "bonded": "O to 1 Rh; C to 1 Rh (×2); O to 2 Rh"}}, "at_the_top": {"bonds_to_the_slab_Å": {"C5–Rh(s)": [2.47], "O6–Rh(s)": [2.07], "C7–Rh(s)": [2.17], "O15–Rh(s)": [2.06]}, "own_bonds_Å": {"C1–C5": 1.51, "C5–O6": 1.3, "C5–C7": 1.46, "C7–C9": 1.44, "C9–C10": 1.5, "C9–O14": 1.29, "O14–H17": 1.15}, "bader_charge_e": -0.5, "bader_charges_e": {"C1": 0.01, "C5": 0.7, "O6": -1.05, "C7": -0.12, "C9": 0.74, "C10": 0.01, "O14": -1.13, "O15": -1.08}, "work_function_eV": {"clean": 5.15, "with_it": 4.62}, "d_band_centre_of_the_bonded_atoms_when_clean_eV": -1.59, "largest_move_of_a_slab_atom_Å": 0.07, "wavenumbers_cm-1": "407i 32 47 55 86 106 119 133 156 170 229 283 329 357 380 403 457 472 500 565 596 724 786 839 906 917 974 981 999 1018 1151 1275 1328 1341 1343 1366 1387 1397 1408 1413 1417 1482 1527 2918 2927 2985 3003 3028 3043 3052 3663", "structure_Å": "C1 0.00 0.00 2.30; H2 0.15 0.13 3.39; H3 -0.26 0.98 1.87; H4 0.94 -0.36 1.86; C5 -1.09 -1.02 2.10; O6 -0.77 -2.28 2.11; C7 -2.47 -0.55 2.22; H8 -2.55 0.52 2.47; C9 -3.62 -1.34 2.57; C10 -3.62 -2.83 2.68; H11 -2.84 -3.31 2.08; H12 -4.62 -3.21 2.42; H13 -3.43 -3.08 3.74; O14 -4.72 -0.76 2.92; O15 -5.04 1.48 2.05; H16 -4.43 2.19 2.32; H17 -4.80 0.34 2.61; Rh(s) -0.63 -2.31 0.05; Rh(s) -2.75 -0.61 0.07; Rh(s) -4.84 1.12 0.02"}}, "run_times": ["a search for a fragment's poses with the learned potential PET-MAD (86 atoms): 1,027 s on 16 vCPUs (Intel Xeon).", "a search for a step's saddles with the learned potential PET-MAD (89 atoms): 1,143 s on 16 vCPUs (Intel Xeon).", "rev-vdW-DF2 search for a saddle and its ends in our DFT code, with the learned potential PET-MAD choosing the steps, 2 runs (89 atoms): 1,160 to 7,463 s each on 16 vCPUs (AMD EPYC, Intel Xeon).", "rev-vdW-DF2 relaxation of a slab in our DFT code (72 atoms): 34 s on 16 vCPUs (AMD EPYC).", "rev-vdW-DF2 single point on a slab in our DFT code, with a search for lower electronic states, 3 runs (72 to 89 atoms): 25 to 363 s each on 16 vCPUs (AMD EPYC).", "r²SCAN+rVV10 single point on a slab in our DFT code, with a search for lower electronic states, 2 runs (72 to 89 atoms): 122 to 187 s each on 16 vCPUs (AMD EPYC).", "optB88-vdW single point on a slab in our DFT code, with a search for lower electronic states, 2 runs (72 to 89 atoms): 38 to 108 s each on 16 vCPUs (AMD EPYC, Intel Xeon).", "RPBE single point on a slab in our DFT code, with a search for lower electronic states, 2 runs (72 to 89 atoms): 29 to 45 s each on 16 vCPUs (AMD EPYC).", "searches for saddles and their ends with a learned potential, and not DFT (89 atoms): 20 s on one shared H100.", "rev-vdW-DF2 force constants of an adsorbate by finite differences in our DFT code, 3 runs (89 atoms): 626 to 1,147 s each on 16 vCPUs (AMD EPYC, Intel Xeon)."]}